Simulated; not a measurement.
{"formula": "Sr6NiRu2O12", "space_group": "C2/m", "property": "orbital make-up of the electronic states", "method": {"name": "r²SCAN+U (U = 2.4 eV on Ni), with Löwdin's projections of the states", "program": "our DFT code", "known_error": "In our tests on eleven compounds of Cr to Ni, VASP's U, which acts on other orbitals than our DFT code's, gave the d states 1 to 9 points more of the valence edge, in one made the lowest empty state another band's, and moved the d states' centre up by up to 0.4 eV and the anion's p down by up to 0.6 in the five where those were compared, while another choice of orbitals often changes a share by 10 to 60% of itself."}, "notes": ["Our DFT code projects the states on free atoms' orbitals, made orthogonal by Löwdin's method, and our own script averages over energy, so counts and shares are approximate.", "A shell's centre is the mean energy of the middle 80% of its filled states, over all its element's atoms, and its marks are the means around their 10% and 90% points. Its count includes its share of the bonds, so a formally empty shell has one too.", "What a shell has below the lowest energy that is counted, as in the 2s bands of N, O and F, is left out, so its count can be short.", "Energies are from the valence-band top, and states are counted down to −12 eV. A shell may have gaps between its marks, so its centre is a mean and needn't be a level. Weight in a distant band can pull a mark far out, and the centre too.", "The U lowers the filled states of the shell that it acts on and raises the empty ones, so these figures depend on its size.", "The shares of the highest filled and the lowest empty state are means over any states that are degenerate with them. Those within 0.3 eV can differ, since a flatter band nearby can outweigh that state.", "The rest of the states lies in shells that aren't named, such as most elements' outer s, or in no orbital, as between the atoms. Most metals' empty p shells aren't projected on, so their neighbours' counts and shares take in part of that weight.", "The empty d shell of Sr is projected on for the shares, and not for the counts.", "The d shell of Sr is wide enough to take in part of the neighbours' states, so its weight in the filled states can be too high.", "The remaining notes are on the crystal's structure and ground state.", "r²SCAN+U can choose the wrong magnetic order, or give one to a crystal that really has none."], "caution": "The crystal's structure or ground state is in some doubt; see the notes after the results.", "values": {"filled_shells": {"Ni 3d": {"electrons_per_atom": 8.2, "centre_eV": -2.87, "lower_mark_eV": -5.1, "upper_mark_eV": -0.8}, "Ru 4d": {"electrons_per_atom": 5.6, "centre_eV": -4.42, "lower_mark_eV": -6.7, "upper_mark_eV": -0.4}, "O 2p": {"electrons_per_atom": 5.1, "centre_eV": -2.56, "lower_mark_eV": -5.5, "upper_mark_eV": -0.7}}, "shares_within_0.3_eV_of_the_valence_band_top_percent": {"O 2p": 63, "Ru 4d": 18, "Ni 3d": 11, "Sr 4d": 3, "the rest": 4}, "shares_within_0.3_eV_of_the_conduction_band_bottom_percent": {"Ru 4d": 60, "O 2p": 32, "Sr 4d": 4, "Ni 3d": 1, "the rest": 3}, "shares_of_the_highest_filled_state_percent": {"O 2p": 68, "Ni 3d": 20, "Sr 4d": 4, "Ru 4d": 2, "the rest": 6}, "shares_of_the_lowest_empty_state_percent": {"Ru 4d": 62, "O 2p": 30, "Sr 4d": 4, "the rest": 4}}, "structure": {"cell": {"a": 16.538, "b": 5.517, "c": 6.882, "beta": 113.59}, "sites": [["Sr", "4i", 0.112, 0, 0.7089], ["Sr", "4i", 0.2075, 0, 0.2907], ["Sr", "4i", 0.4516, 0, 0.7127], ["Ni", "2a", 0, 0, 0], ["Ru", "4i", 0.3339, 0, 0.0009], ["O", "4e", 0.25, 0.25, 0], ["O", "4i", 0.0561, 0, 0.3305], ["O", "4i", 0.2805, 0, 0.683], ["O", "4i", 0.3855, 0, 0.3162], ["O", "8j", 0.0859, 0.2581, 0.0001]], "relaxed_in": "r²SCAN+U (U = 2.4 eV on Ni)", "starting_structure": "a guess, made by putting other elements into another crystal's structure, and relaxing or resizing it with learned potentials"}, "ground_state": {"method": "r²SCAN+U", "program": "our DFT code", "energy_above_hull_meV_per_atom": 0, "magnetic_order": "antiferromagnetic"}, "notes_on_the_results": {"notes": ["The remaining notes are on the crystal's structure and ground state.", "The crystal has moments on Ru, which has no U, and in our tests on such compounds the gap in r²SCAN+U was typically a third of HSE06's.", "The ground state leaves out spin–orbit coupling, which is strong on Ru, and can change or remove the moments, and with them the order and any gap."]}, "run_times": {"this_property": ["Our DFT code, r²SCAN+U single point with density of states, 2 runs (42 atoms, 5×5×5 k-mesh, 11×11×11 k-mesh for the density of states, spin-polarised): 8.2 to 9.3 min each on 16 vCPUs (AMD EPYC).", "Of these, the runs added for the analysis of the shells (methods run: r²SCAN+U) used 2.2 vCPU-hours.", "Of these, the runs added for the analysis of the band edges (methods run: r²SCAN+U) used 2.5 vCPU-hours.", "A calculation may also rest on runs that weren't added for it."]}}